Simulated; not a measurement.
{"formula": "Cs2RbGe2Br7", "space_group": "C2/m", "property": "point defect", "of": {"defect": "Ba on Rb's site"}, "method": {"name": "DD-RSH-CAM supercell at one k-point, with the atoms held where r²SCAN+rVV10 left them after a search in PBEsol, and corrected for its size", "program": "VASP 6.6.1, with our DFT code for the band gap and the permittivities, and pydefect 0.10.1 for the correction", "known_error": "Seventeen donors' levels were 0.19 eV from measured ones on average, but the six deeper than 0.1 eV were 0.4 off and the worst 1.7."}, "notes": ["Charges from +1 to −1 were calculated, in a supercell of 48 atoms whose images lie 11.0 Å apart. There, at one mean-value k-point, away from Γ, VASP relaxed eleven defect structures with PBEsol, and then, with r²SCAN+rVV10, the best at each charge that the defect held. A relaxation stops, often at its first step in the second functional, once it is predicted to gain under 4 meV more in the first or 8 meV in the second, and that gain is counted. One that runs out of steps may have up to 50 meV left. The size correction (after Kumagai and Oba) uses a static permittivity of 19 to 29 by axis.", "Only the nearest neighbours are listed, so longer bonds may be left out.", "A shallow level's depth isn't the hybrid's own, since the model takes its mass and permittivity from the study in r²SCAN.", "The remaining notes are on the crystal's structure and ground state.", "The gap of a halide in r²SCAN+rVV10 is typically 25 to 35% too narrow, by our tests."], "caution": "Some of these results are doubtful; see the notes after them.", "structure": {"cell": {"a": 7.816, "b": 7.761, "c": 14.751, "beta": 104.49}, "sites": [["Cs", "4i", 0.179, 0, 0.3608], ["Rb", "2a", 0, 0, 0], ["Ge", "4i", 0.388, 0, 0.8049], ["Br", "2b", 0, 0.5, 0], ["Br", "4i", 0.3012, 0, 0.611], ["Br", "8j", 0.1673, 0.2425, 0.8144]], "relaxed_in": "r²SCAN+rVV10", "starting_structure": "a calculated one from the Alexandria database"}, "values": {"host_band_gap_eV": 2.35, "stable_charges": [1, 0], "transition_levels": [{"charges": "+1/0", "above_valence_band_eV": 2.35, "below_conduction_band_eV": 0.0, "kind": "shallow donor"}]}, "ground_state": {"method": "r²SCAN+rVV10", "program": "our DFT code", "energy_above_hull_meV_per_atom": 22, "magnetic_order": "none"}, "notes_on_the_results": {"notes": ["VASP then ran DD-RSH-CAM on two of the defect's structures and on the perfect cell, with the atoms held. Those are the states that were stable in r²SCAN or might become so, and the hybrid hasn't tested any other charge. The valence-band top is the perfect cell's highest level, moved by r²SCAN's step from its k-point to the true top, and the gap of 2.3 eV is DD-RSH-CAM's by our DFT code. DD-RSH-CAM's share of exact exchange falls from 100% at short range to 21% at long range, which is the inverse of the crystal's electronic permittivity, and is half way between at 0.4 Å.", "As the Fermi level rises through the gap, the defect's charge goes from +1 to 0. (+1/0) is shallow: no deeper state of its electron was found, and a hydrogen-like model with a calculated band mass of 0.25 free-electron masses binds it by under 0.01 eV. No negative state was found to be stable in the gap.", "Counting from the valence-band top, the study from r²SCAN+rVV10's energies, in HSE06's gap of 1.8 eV, has (+1/0) shallow, under 0.01 eV from the conduction-band bottom by a hydrogen-like model.", "At a charge of +1, it has 12 Br at 3.47 to 4.00 Å, where Rb had 12 Br at 3.81 to 3.91 Å.", "At a charge of −1 the extra electrons spread widely from each of the search's usual starting structures that settled in PBEsol, whose conduction band lies too low. So four distorted starting structures were relaxed again at a k-point where that band lies 0.74 eV higher. None gave a settled structure with those electrons localised in the gap. A DX centre isn't ruled out."]}, "run_times": {"this_property": ["Our DFT code, r²SCAN DFPT permittivity and Born charges with their ground state (12 atoms, 72 k-points, 432-point k-mesh for the density and further k-points of its own for the field's response): 8.3 min on 16 vCPUs (Intel Xeon).", "Our DFT code, RPA@r²SCAN dielectric matrix at one q-point with its ground state (12 atoms, 2 k-points, 1,807 empty bands, 150 eV screening cutoff): 1.9 min on 16 vCPUs (Intel Xeon).", "Our DFT code, DD-RSH-CAM single point (12 atoms, 48 k-points): 2.5 min on 32 vCPUs (Intel Xeon).", "Our DFT code, r²SCAN single point, 2 runs (12 atoms): 13 s (24 k-points) and 27 s (96 k-points) on 4 vCPUs (Intel Xeon).", "Our DFT code, r²SCAN single point with band energies (12 atoms, 24 k-points, bands at 78 k-points): 15 s on 16 vCPUs (Intel Xeon).", "Our DFT code, r²SCAN single point with band energies, 3 runs (12 atoms): from 19 s (48 k-points, bands at 4 k-points) to 24 s (24 k-points, bands at 30 k-points) on 4 vCPUs (Intel Xeon), summing to 66 s.", "Our DFT code, HSE06 single point (12 atoms, 48 k-points): 2.2 min on 32 vCPUs (Intel Xeon).", "Our DFT code, r²SCAN DFPT Γ-point phonons, permittivity and Born charges with their ground state (12 atoms, 72 k-points, 432-point k-mesh for the density and further k-points of its own for the field's response): 6.2 min on 16 vCPUs (Intel Xeon).", "Our DFT code, r²SCAN DFPT Γ-point phonons with their ground state (12 atoms, 243 k-points): 2.9 min on 16 vCPUs (Intel Xeon).", "pydefect, finite-size charge corrections, 11 runs: 2 s each on 4 vCPUs (AMD EPYC), summing to 22 s.", "Its runs, timed or not, include those on the perfect crystal, and the semilocal search for the defect's structures."]}}